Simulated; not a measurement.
{"material": "P-62m Pd₂Si(11-21) on I4/mcm Mo₅Si₃(101)", "family": "joints between two conductors", "design": {"substrate": "Mo5Si3", "film": "Pd2Si", "fit": 1}, "method": "One abrupt interface between two stoichiometric slabs in vacuum, at 0 K, with the film strained to the substrate. Indices are on the axes of each space group's standard setting. Each crystal was relaxed beforehand in r²SCAN+rVV10 in VASP. The learned potential PET-MAD ranked its faces and endings, and with D3 chose the arrangement, and but for magnetic metals and some other magnets set the film's thinning and inner displacements and each slab's far face, which DFT holds as they are. r²SCAN+rVV10 in our DFT code (PAW, 480 eV, dipole correction) relaxed up to 6 Å on each side of the interface, and the same atoms of each slab alone, for up to three pairs of endings. The values are those of the pair with the highest work of separation less the cost of its two cuts, which is the potential's less what the bare slabs gain in DFT.", "check_against_measurements": {"summary": "The works were compared with published values for 30 pairs. The 6 pairs of solid elements, whose values rest on estimated surface energies, were 0.27 J/m² off (root mean square), but the 24 of a metal on a carbide, nitride or boride, mostly measured as liquid drops and then raised by 28% (the median by which the solid metals' calculated surface energies exceed their liquids' measured surface tensions), were 1.3 J/m² too high on average, and their differences hardly beat predicting none (1.15 against 1.26 J/m²). The work functions of 41 faces, nearly all of elements, were 0.31 eV off, and 0.11 eV too low on average. Works between other compounds, and the distance, are unchecked. About a fifth of the library was added after this comparison: most of its magnets, ordered alloys and semimetals, every crystal of over 24 atoms, and those with Pr, Nd or a noble gas.", "properties": {"work of separation": {"bar": "missed, with an error in a change of 1.18 J/m², against a bar of 0.45 and 1.44 for predicting no change", "least_change_taken_as_resolved": "1.45 J/m²"}, "contact potential": {"bar": "missed, with an error in a change of 0.41 eV, against a bar of 0.30 and 0.82 for predicting no change", "least_change_taken_as_resolved": "0.45 eV"}}}, "warnings": ["Nothing tests how far the two crystals would react in time, or whether this interface could be grown. Other faces, endings or oxygen contents can give very different values."], "substrate": {"formula": "Mo5Si3", "space_group": "I4/mcm", "lattice_lengths_A": [9.634, 9.634, 4.892], "face": "(101)", "cells_in_the_ending": 1, "outer_planes_before_relaxing": "Mo, Mo at 0.7 Å, MoSi at 1.2 Å, Mo₂Si at 1.5 Å", "on_the_relaxed_bare_face": "each element's outermost atom lies at a depth of 0.0 Å for Mo and 0.6 Å for Si", "bare_work_function_eV": 4.26}, "film": {"formula": "Pd2Si", "space_group": "P-62m", "lattice_lengths_A": [6.466, 6.466, 3.492], "face": "(11-21)", "cells_in_the_ending": 1, "outer_planes_before_relaxing": "Pd₂Si₂, Pd₃ at 0.6 Å, PdSi at 1.2 Å, Pd₂Si₂ at 2.5 Å", "on_the_relaxed_bare_face": "each element's outermost atom lies at a depth of 0.0 Å for Si and 0.0 Å for Pd", "note": "The lattice lengths are the unstrained crystal's, and the bare levels the strained film's.", "bare_work_function_eV": 5.08}, "fit": "1 cell of Pd₂Si(11-21) on 1 of Mo₅Si₃(101), with [2-1-1-3] along [1-1-1], in 52.0 Å² and 93 atoms; the film is strained by +1.2% and −3.5% in the plane and +2.0% along its normal", "values": {"work_of_separation_J_per_m2": 3.8, "shortest_distance_across_A": 2.48, "contact_potential_eV": 0.82}, "standard_errors": {"work_of_separation_J_per_m2": 0.12, "contact_potential_eV": 0.13, "shortest_distance_across_A": 0.03}, "definitions": {"work_of_separation_J_per_m2": "The energy to part the interface into two relaxed slabs, with the film still strained.", "shortest_distance_across_A": "The shortest distance between an atom of the substrate and one of the film.", "contact_potential_eV": "The film's work function less the substrate's, on the bare faces that join.", "standard_errors": "Rough allowances for tied endings, a field in a slab, charge in r²SCAN's bands or a semimetal's gap on the k-mesh. They aren't statistical, and leave out the method's own error."}, "search": ["the learned potential PET-MAD, with D3's dispersion, relaxed 48 placings of 3 pairs of endings, and has a work of separation of 4.07 J/m² for this one", "Mo₅Si₃ ends, before relaxing and in one cell of its face, in Mo, Mo at 0.7 Å, MoSi at 1.2 Å, Mo₂Si at 1.5 Å", "Pd₂Si ends, before relaxing and in one cell of its face, in Pd₂Si₂, Pd₃ at 0.6 Å, PdSi at 1.2 Å, Pd₂Si₂ at 2.5 Å"], "other_endings": ["in the same DFT with Mo₅Si₃ ending in Mo, MoSi at 0.5 Å, Mo₂Si at 0.8 Å, Si at 1.1 Å, which ranks 0.08 J/m² behind: contact potential +0.56 eV and work of separation 3.57 J/m², with a bare work function of 4.52 eV for Mo₅Si₃ and Pd–Si nearest across (its joined cell's furthest atom, of Mo, moved 0.36 Å)", "in the same DFT with Mo₅Si₃ ending in MoSi, Mo₂Si at 0.4 Å, Si at 0.7 Å, Mo at 1.1 Å, which ranks 0.40 J/m² behind: contact potential +0.58 eV and work of separation 3.40 J/m², with a bare work function of 4.50 eV for Mo₅Si₃ and Pd–Si nearest across (its joined cell's furthest atom, of Pd, moved 1.15 Å)", "another pair of endings ties with the first, in this ranking or in the potential's alone, so its values could have come first"], "bonding": "shortest distance across 2.48 Å (Pd–Si, the film's atom first); contacts within 1.17 times their covalent radii and 0.7 Å of both atoms' shortest: Pd–Si 5.8 per nm² at 2.48–2.92 Å, Si–Mo 11.5 per nm² at 2.50–2.79 Å, Pd–Mo 25.0 per nm² at 2.77–3.17 Å", "structure": {"cell_A": [[7.238, 0.0, 0.0], [0.827, 7.19, 0.0], [0.0, 0.0, 38.4]], "symbols": "Si Mo Mo Si Mo Si Mo Mo Si Mo Mo Si Mo Si Mo Mo Si Mo Mo Si Mo Si Mo Mo Si Mo Mo Si Mo Si Mo Mo Si Mo Mo Si Mo Si Mo Mo Si Mo Mo Si Mo Si Mo Mo Si Pd Pd Pd Pd Pd Pd Si Si Si Pd Pd Pd Pd Pd Pd Si Si Si Pd Pd Pd Pd Pd Pd Si Si Si Pd Pd Pd Pd Pd Pd Si Si Si Pd Pd Pd Pd Pd Pd Si Si", "substrate_atoms": 48, "positions_from_the_learned_potential_A": [[0.79, 2.93, 7.24], [6.79, 5.14, 7.54], [0.52, 0.45, 7.48], [4.5, 4.05, 7.37], [3.05, 1.91, 7.77], [5.09, 0.34, 7.77], [2.19, 4.79, 8.29], [6.02, 2.48, 8.82], [3.07, 7.0, 9.22], [5.1, 5.5, 9.52], [7.74, 6.96, 9.6], [3.75, 3.34, 9.64], [1.38, 2.21, 9.79], [7.33, 4.35, 9.97], [4.24, 0.89, 10.36], [2.34, 4.99, 11.02], [6.49, 1.52, 11.45], [5.24, 3.68, 11.68], [6.92, 6.17, 11.8], [2.9, 2.58, 11.81], [1.53, 0.37, 11.89], [4.37, 6.05, 12.15], [0.55, 3.38, 12.54], [4.41, 1.04, 13.21], [1.42, 5.56, 13.61], [3.42, 4.04, 13.86], [6.1, 5.44, 13.97], [2.07, 1.84, 13.97], [6.96, 0.74, 14.07], [5.68, 2.92, 14.3], [3.43, 6.62, 14.71], [0.71, 3.53, 15.36], [4.85, 0.04, 15.77], [3.58, 2.23, 16.01], [5.25, 4.69, 16.18], [1.24, 1.09, 16.14], [0.74, 6.1, 16.21], [2.74, 4.56, 16.49], [6.14, 1.93, 16.78], [3.61, 6.75, 17.52], [6.95, 4.14, 17.92], [1.7, 2.59, 18.14], [4.41, 3.99, 18.56], [0.55, 0.31, 18.46], [6.26, 6.56, 18.31], [3.99, 1.47, 18.64], [1.82, 5.11, 18.82], [6.33, 2.03, 19.34], [5.87, 2.38, 31.1], [4.3, 4.14, 31.16], [2.45, 6.21, 30.64], [0.96, 1.89, 30.71], [6.09, 0.01, 30.71], [3.74, 1.59, 30.12], [6.89, 4.4, 30.12], [4.88, 6.2, 30.16], [2.19, 3.8, 30.16], [0.51, 0.26, 28.92], [6.13, 2.08, 28.68], [4.25, 4.19, 28.32], [3.67, 6.98, 28.21], [1.55, 5.09, 28.21], [6.4, 6.59, 27.96], [1.61, 2.33, 27.96], [6.73, 4.09, 27.59], [4.06, 1.71, 27.59], [3.06, 5.52, 26.4], [0.58, 0.19, 26.39], [5.97, 2.26, 25.91], [5.38, 5.06, 25.85], [3.25, 3.16, 25.85], [0.9, 4.77, 25.48], [3.23, 0.4, 25.45], [1.2, 2.18, 25.3], [6.58, 6.99, 25.3], [4.8, 3.54, 23.99], [3.2, 5.37, 23.93], [0.58, 0.32, 23.52], [7.13, 3.09, 23.54], [5.03, 1.16, 23.5], [2.65, 2.68, 23.04], [5.88, 5.59, 23.02], [2.95, 0.19, 22.74], [1.11, 5.08, 22.91], [6.72, 1.49, 21.75], [5.0, 3.27, 21.5], [3.4, 5.53, 21.05], [1.77, 1.09, 20.67], [7.83, 6.42, 20.95], [4.51, 0.45, 20.85], [0.64, 3.67, 20.97], [5.85, 5.18, 20.38], [2.89, 3.19, 20.42]], "relaxed_positions_A": [[0.79, 2.93, 7.24], [6.79, 5.14, 7.54], [0.52, 0.45, 7.48], [4.5, 4.05, 7.37], [3.05, 1.91, 7.77], [5.09, 0.34, 7.77], [2.19, 4.79, 8.29], [6.02, 2.48, 8.82], [3.07, 7.0, 9.22], [5.1, 5.5, 9.52], [7.74, 6.96, 9.6], [3.75, 3.34, 9.64], [1.38, 2.21, 9.79], [7.33, 4.35, 9.97], [4.24, 0.89, 10.36], [2.34, 4.99, 11.02], [6.49, 1.52, 11.45], [5.24, 3.68, 11.68], [6.92, 6.17, 11.8], [2.9, 2.58, 11.81], [1.53, 0.37, 11.89], [4.37, 6.05, 12.15], [0.55, 3.38, 12.54], [4.41, 1.04, 13.21], [1.42, 5.56, 13.61], [3.42, 4.04, 13.86], [6.1, 5.44, 13.97], [2.07, 1.84, 13.97], [6.95, 0.78, 14.06], [5.68, 2.94, 14.31], [3.43, 6.61, 14.69], [0.72, 3.54, 15.41], [4.85, 0.02, 15.79], [3.58, 2.21, 16.01], [5.24, 4.72, 16.2], [1.26, 1.09, 16.16], [0.76, 6.1, 16.2], [2.76, 4.57, 16.53], [6.15, 1.92, 16.75], [3.62, 6.79, 17.6], [6.94, 4.13, 17.94], [1.69, 2.61, 18.19], [4.44, 3.93, 18.57], [0.52, 0.32, 18.44], [6.25, 6.53, 18.34], [3.99, 1.47, 18.64], [1.79, 5.14, 18.83], [6.3, 2.03, 19.36], [5.87, 2.35, 31.14], [4.3, 4.11, 31.2], [2.45, 6.18, 30.68], [0.96, 1.86, 30.75], [6.09, -0.02, 30.76], [3.74, 1.56, 30.17], [6.89, 4.37, 30.16], [4.87, 6.17, 30.2], [2.19, 3.78, 30.21], [0.51, 0.24, 28.96], [6.13, 2.05, 28.73], [4.25, 4.16, 28.36], [3.67, 6.95, 28.26], [1.55, 5.06, 28.26], [6.4, 6.56, 28.01], [1.61, 2.3, 28.0], [6.73, 4.06, 27.63], [4.06, 1.69, 27.63], [3.06, 5.5, 26.44], [0.57, 0.16, 26.44], [5.96, 2.23, 25.96], [5.38, 5.03, 25.9], [3.25, 3.14, 25.9], [0.9, 4.71, 25.53], [3.26, 0.37, 25.5], [1.21, 2.13, 25.31], [6.6, 6.95, 25.31], [4.78, 3.51, 24.02], [3.19, 5.34, 23.96], [0.6, 0.33, 23.55], [7.12, 3.08, 23.57], [5.04, 1.14, 23.51], [2.64, 2.6, 23.08], [5.85, 5.57, 23.05], [2.96, 0.14, 22.73], [1.08, 5.07, 22.96], [6.72, 1.48, 21.76], [5.0, 3.26, 21.54], [3.41, 5.51, 21.04], [1.73, 1.06, 20.63], [7.8, 6.38, 21.02], [4.48, 0.45, 20.85], [0.63, 3.64, 20.99], [5.82, 5.18, 20.41], [2.88, 3.17, 20.49]], "largest_force_eV_per_A": 0.055}, "run_times": ["structure search with the learned potential PET-MAD and D3 (93 atoms): 336 s on 16 vCPUs (AMD EPYC).", "r²SCAN+rVV10 relaxation of a slab in our DFT code, 7 runs (45 to 93 atoms): 45 to 142 s each on 16 vCPUs (AMD EPYC, Intel Xeon).", "r²SCAN+rVV10 single point of a slab in our DFT code, 7 runs (45 to 93 atoms): 57 to 345 s each on 16 vCPUs (AMD EPYC, Intel Xeon)."]}